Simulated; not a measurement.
{"formula": "CoRh3", "space_group": "Pm-3m", "property": "orbital make-up of the electronic states", "method": {"name": "r²SCAN, with Löwdin's projections of the states", "program": "our DFT code", "known_error": "In our tests on 61 crystals, our DFT code and VASP agreed within 0.05 eV on a centre and 1 point on a share nine times in ten, but another choice of orbitals often changes a share by 10 to 60% of itself, and typically moves a centre by 0.1 eV, or by 0.3 for an early metal's d and 0.7 for a metal's p."}, "notes": ["Our DFT code projects the states on free atoms' orbitals, made orthogonal by Löwdin's method, and our own script averages over energy, so counts and shares are approximate.", "A shell's centre is the mean energy of the middle 80% of its filled states, over all its element's atoms, and its marks are the means around their 10% and 90% points. Its count includes its share of the bonds, so a formally empty shell has one too.", "Energies are from the Fermi level, and states are counted down to −12 eV. A shell may have gaps between its marks, so its centre is a mean and needn't be a level. Weight in a distant band can pull a mark far out, and the centre too.", "Densities of states are of both spins, and are converged to about 5%, except beside narrow peaks and in dips. Those at the Fermi level are averaged over about 0.1 eV, so beside a steep edge they take in its tail.", "The rest of the states lies in shells that aren't named, such as most elements' outer s, or in no orbital, as between the atoms. Most metals' empty p shells aren't projected on, so their neighbours' counts and shares take in part of that weight.", "The remaining notes are on the crystal's structure and ground state.", "r²SCAN puts the magnetic metals Cr, Fe and Co too low in energy beside many of their compounds, so one that has been made can seem unstable, most of all where that element is among its competing phases.", "r²SCAN can give a metal moments that are too large, or that the real one lacks, and can choose the wrong order."], "caution": "The crystal's structure or ground state is in some doubt; see the notes after the results.", "structure": {"cell": {"a": 3.759}, "sites": [["Co", "1a", 0, 0, 0], ["Rh", "3c", 0, 0.5, 0.5]], "relaxed_in": "r²SCAN", "starting_structure": "a calculated one from the Open Quantum Materials Database"}, "values": {"filled_shells": {"Co 3d": {"electrons_per_atom": 7.5, "centre_eV": -3.11, "lower_mark_eV": -5.2, "upper_mark_eV": -0.8}, "Rh 4d": {"electrons_per_atom": 8.2, "centre_eV": -2.98, "lower_mark_eV": -5.4, "upper_mark_eV": -0.7}}, "states_at_the_fermi_level_per_eV_per_atom": 0.98, "mean_states_per_eV_per_atom_in_ranges_from_the_fermi_level": {"−1.5 to 0 eV": 1.37, "−0.3 to 0 eV": 0.93, "0 to 0.3 eV": 0.98, "0 to 1.5 eV": 1.1}, "shares_at_the_fermi_level_percent": {"Rh 4d": 65, "Co 3d": 28, "the rest": 7}, "states_at_the_fermi_level_per_eV_per_atom_of_its_element": {"Co 3d": 1.11, "Rh 4d": 0.85}}, "ground_state": {"method": "r²SCAN", "program": "our DFT code", "energy_above_hull_meV_per_atom": 35, "magnetic_order": "ferromagnetic"}, "notes_on_the_results": {"notes": ["Within 1.5 eV of the Fermi level the density of states, per eV and atom and averaged over about 0.1 eV, is highest (2.24) at −0.90 eV. It stays above half of that from −2.23 to −0.38 eV, which reaches beyond those 1.5 eV. Within 1.5 eV of the Fermi level it is lowest (0.46) at the upper end of that range.", "The remaining notes are on the crystal's structure and ground state.", "Another structure of this formula, one built by analogy with a form of FeRh₃, in space group P6_3/mmc, lies 19 meV per atom below the crystal."]}, "run_times": {"this_property": ["Our DFT code, r²SCAN single point with density of states (4 atoms, 10×10×10 k-mesh, 18×18×18 k-mesh for the density of states, spin-polarised): 34 s on 4 vCPUs (AMD EPYC)."]}}